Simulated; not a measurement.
{"material": "amorphous La₅₂Al₄₈ oxynitride with 18% N", "family": "amorphous high-κ oxides", "design": {"base": "Al", "second": "La", "second_percent": 52, "third": null, "third_percent": 0, "fourth": null, "fourth_percent": 0, "nitrogen": 18}, "nominal_atomic_percent": {"Al": 20.2, "La": 21.88, "N": 10.42, "O": 47.49}, "method": "One cell of this glass, which learned potentials quenched from the melt and DFT then relaxed. One cell's values scatter about the glass's. Springs kept the hot anions from pairing. So fast a quench leaves more disorder than a real glass has, and the composition may really crystallise or unmix. VASP then calculated the cells in r²SCAN+rVV10 at one k-point, without spin. A learned potential proposes how the ions follow a strain or a field, and directions in which it slides are pinned. That can leave one cell's modulus a fifth too high. The moduli are Voigt's averages, an upper bound. Neighbours are counted within 1.32 times the cation's usual distance to its three nearest anions, and their means are over the cations. The mean bond length averages each kind of bond's median. The formation energy is from the elements' crystals and molecules, with no correction. The electrons' responses are plain r²SCAN's. The spectrum is of independent electrons on a finer mesh, with the empty bands raised by HSE06's shift. Tauc's line is fitted where α is 30,000 to 200,000 per cm, and no gap is given where it ends well below the cells' lowest transitions. The index is at 633 nm, from ε∞ in a finite field, with that spectrum's dispersion.", "check_against_measurements": {"summary": "Against measurements on dense films and bulk glasses of oxides and oxynitrides, this method's mean error, and its root-mean-square error in a change, were: density 1% low and 5% (45 cases); Young's modulus 18% low and 21% (29 cases); index 1% high and 3% (34 cases); dielectric constant κ 3% low and 37% (76 cases); Tauc gap 13% low and 23% (31 cases, and 1 with no value). Over amorphous materials of all sorts, they were 1% high and 2% for 50 bond lengths, and 1% high and 13% for 53 coordination numbers. No formation energy or thermal conductivity was compared.", "properties": {"density": {"bar": "met", "least_change_taken_as_resolved": "12%"}, "Young's modulus": {"bar": "missed, with an error in a change of 21% (23% among films), against a bar of 11% and 64% for predicting no change", "least_change_taken_as_resolved": "26%"}, "refractive index": {"bar": "missed, with an error in a change of 4.1% among films, against a bar of 3.5% and 19% for predicting no change", "least_change_taken_as_resolved": "7%"}, "dielectric constant κ": {"bar": "missed, with an error in a change of 37% (45% among films), against a bar of 15% and 90% for predicting no change", "least_change_taken_as_resolved": "57%"}, "Tauc gap": {"bar": "missed, with an error in a change of 23%, against a bar of 9% and 39% for predicting no change", "least_change_taken_as_resolved": "26%"}, "mean bond length": {"bar": "missed, with an error in a change of 2.7% among films, against a bar of 2% and 22% for predicting no change", "least_change_taken_as_resolved": "4%"}, "mean coordination number": {"bar": "missed, with an error in a change of 13% (15% among films), against a bar of 10% and 69% for predicting no change", "least_change_taken_as_resolved": "17%"}}}, "known_limit": "In the comparison with measurements, five of nine films with much La or Zr had a calculated κ of 1.6 to 1.8 times the measured one, though two of LaLuO₃ had a third too little. So a rise in κ that comes from adding either may not be real.", "atoms_in_the_cell": {"Al": 21, "La": 22, "N": 11, "O": 48}, "density_g_per_cm3": 5.025, "youngs_modulus_gpa": 88.268, "mean_coordination": 5.535, "mean_bond_length_angstrom": 2.267, "formation_energy_ev_per_atom": -3.084, "static_dielectric_constant": 19.796, "refractive_index": 2.013, "tauc_gap_ev": 4.023, "bulk_modulus_gpa": 87.861, "shear_modulus_gpa": 33.119, "electronic_dielectric_constant": 3.91, "hse06_gap_between_levels_at_gamma_ev": 3.67, "failures": [], "structure_from_the_learned_potential": {"cubic_cell_side_angstrom": 11.458, "positions_angstrom": {"Al": [[10.508, 2.29, 1.642], [5.003, 6.358, 8.269], [1.886, 8.106, 8.284], [8.045, 8.948, 0.556], [3.601, 11.294, 1.192], [1.007, 3.601, 11.001], [8.869, 0.135, 7.87], [10.766, 0.928, 10.583], [7.671, 6.618, 10.355], [2.514, 10.896, 7.417], [7.254, 9.829, 3.709], [11.288, 7.167, 6.548], [1.575, 4.63, 6.51], [2.27, 8.382, 2.309], [3.586, 3.906, 7.747], [8.193, 2.884, 7.062], [5.997, 1.302, 3.442], [4.448, 10.41, 3.483], [1.529, 2.135, 2.072], [1.827, 10.443, 10.362], [9.666, 10.001, 5.758]], "La": [[6.172, 4.485, 5.146], [1.309, 10.037, 4.769], [7.107, 0.492, 0.559], [7.702, 7.745, 7.123], [10.607, 10.51, 1.689], [0.146, 1.837, 7.564], [2.028, 5.54, 3.58], [10.284, 5.332, 8.964], [9.92, 7.789, 3.495], [10.195, 4.424, 4.999], [8.039, 4.501, 1.596], [6.59, 3.516, 9.564], [9.108, 1.277, 4.16], [4.17, 8.395, 5.922], [2.496, 6.165, 10.5], [3.412, 1.472, 9.877], [5.46, 6.848, 2.152], [5.09, 9.38, 9.54], [10.511, 9.081, 9.457], [5.674, 0.367, 6.64], [4.478, 3.262, 1.501], [2.908, 2.04, 5.146]], "N": [[7.534, 1.368, 7.978], [2.1, 9.218, 6.864], [5.055, 0.257, 2.267], [3.846, 10.857, 5.12], [3.535, 10.718, 10.946], [8.16, 9.859, 2.138], [9.561, 1.263, 0.496], [3.575, 7.409, 8.631], [0.737, 3.268, 5.665], [0.266, 7.176, 8.294], [8.201, 3.046, 5.252]], "O": [[10.911, 8.655, 5.672], [3.35, 4.471, 6.066], [4.058, 2.249, 7.612], [5.473, 1.95, 10.967], [1.569, 0.468, 6.278], [9.823, 3.416, 7.617], [0.363, 2.275, 10.055], [0.148, 1.206, 2.656], [8.902, 7.291, 9.267], [7.006, 0.078, 4.32], [9.69, 6.362, 6.324], [4.447, 5.175, 3.212], [0.408, 5.187, 10.636], [0.349, 11.025, 11.159], [2.662, 1.326, 1.057], [4.596, 4.747, 8.882], [7.029, 9.891, 10.887], [9.758, 8.907, 0.119], [10.331, 10.512, 4.122], [11.052, 5.936, 3.328], [5.231, 2.27, 4.681], [7.033, 4.192, 7.483], [5.627, 9.046, 3.635], [3.028, 10.001, 2.34], [5.868, 4.876, 0.743], [1.51, 8.793, 9.939], [7.376, 5.839, 3.325], [5.639, 6.513, 6.603], [6.291, 6.951, 9.321], [1.043, 6.122, 5.765], [2.89, 7.114, 1.261], [4.113, 11.106, 8.206], [7.468, 7.265, 0.531], [8.987, 9.798, 7.517], [1.648, 0.017, 8.892], [2.519, 3.139, 3.07], [2.766, 3.793, 11.136], [9.64, 3.229, 2.796], [5.984, 9.379, 7.27], [8.25, 9.056, 4.998], [1.874, 4.174, 8.21], [9.798, 0.352, 6.319], [6.868, 2.38, 2.316], [8.258, 4.945, 10.525], [0.462, 3.232, 1.162], [10.093, 0.243, 9.12], [2.769, 7.83, 3.939], [0.553, 8.729, 2.553]]}}, "structure_relaxed_by_dft": {"cubic_cell_side_angstrom": 11.452, "positions_angstrom": {"Al": [[10.523, 2.28, 1.65], [5.007, 6.352, 8.245], [1.886, 8.095, 8.27], [8.031, 8.969, 0.562], [3.622, 11.273, 1.178], [1.024, 3.587, 10.977], [8.859, 0.121, 7.897], [10.77, 0.908, 10.594], [7.675, 6.627, 10.362], [2.495, 10.889, 7.413], [7.25, 9.844, 3.713], [11.269, 7.171, 6.535], [1.538, 4.61, 6.5], [2.287, 8.369, 2.301], [3.546, 3.898, 7.745], [8.172, 2.877, 7.083], [5.995, 1.313, 3.444], [4.445, 10.417, 3.474], [1.547, 2.12, 2.04], [1.842, 10.423, 10.364], [9.665, 10.001, 5.763]], "La": [[6.149, 4.478, 5.133], [1.299, 10.039, 4.748], [7.106, 0.496, 0.553], [7.709, 7.739, 7.114], [10.602, 10.487, 1.71], [0.13, 1.828, 7.571], [2.044, 5.529, 3.585], [10.301, 5.318, 8.986], [9.881, 7.741, 3.521], [10.165, 4.421, 5.005], [8.048, 4.506, 1.619], [6.548, 3.578, 9.591], [9.12, 1.283, 4.173], [4.173, 8.404, 5.93], [2.534, 6.165, 10.494], [3.418, 1.465, 9.867], [5.473, 6.852, 2.187], [5.096, 9.381, 9.496], [10.517, 9.076, 9.458], [5.687, 0.388, 6.634], [4.496, 3.262, 1.499], [2.874, 2.038, 5.127]], "N": [[7.523, 1.361, 7.993], [2.075, 9.21, 6.854], [5.06, 0.27, 2.261], [3.813, 10.877, 5.1], [3.567, 10.682, 10.932], [8.14, 9.889, 2.134], [9.566, 1.24, 0.521], [3.589, 7.424, 8.588], [0.705, 3.253, 5.64], [0.275, 7.149, 8.28], [8.166, 3.02, 5.262]], "O": [[10.912, 8.666, 5.673], [3.31, 4.466, 6.066], [4.041, 2.245, 7.62], [5.481, 1.969, 10.961], [1.548, 0.471, 6.285], [9.797, 3.431, 7.619], [0.348, 2.269, 10.042], [0.181, 1.187, 2.655], [8.905, 7.287, 9.265], [7.0, 0.095, 4.318], [9.66, 6.402, 6.257], [4.479, 5.175, 3.274], [0.44, 5.189, 10.64], [0.368, 11.002, 11.167], [2.685, 1.31, 1.03], [4.544, 4.763, 8.872], [7.024, 9.901, 10.864], [9.737, 8.921, 0.12], [10.332, 10.531, 4.135], [11.012, 5.915, 3.312], [5.202, 2.272, 4.674], [7.021, 4.194, 7.498], [5.629, 9.056, 3.635], [3.048, 9.985, 2.328], [5.852, 4.906, 0.74], [1.523, 8.773, 9.926], [7.415, 5.867, 3.349], [5.638, 6.508, 6.579], [6.296, 6.911, 9.31], [1.002, 6.098, 5.751], [2.928, 7.09, 1.263], [4.103, 11.094, 8.168], [7.439, 7.297, 0.53], [9.001, 9.779, 7.529], [1.649, 0.004, 8.897], [2.524, 3.14, 3.041], [2.784, 3.764, 11.101], [9.653, 3.225, 2.798], [5.995, 9.389, 7.235], [8.239, 9.079, 5.006], [1.824, 4.119, 8.192], [9.786, 0.349, 6.341], [6.842, 2.418, 2.323], [8.272, 4.953, 10.561], [0.475, 3.208, 1.14], [10.094, 0.222, 9.134], [2.793, 7.812, 3.926], [0.574, 8.721, 2.546]]}}, "run_times": ["melt and quench on the learned potential PET-MAD-S 1.6, 6 runs (100 to 102 atoms): 3,734 to 7,761 s each on 4 vCPUs (AMD EPYC, Intel Xeon).", "r²SCAN+rVV10 relaxation in VASP, 6 runs (100 to 102 atoms): 597 to 1,744 s each on 16 vCPUs (AMD EPYC, Intel Xeon).", "r²SCAN response to a field in VASP, 4 runs (100 to 102 atoms): 1,544 to 4,861 s each on 16 vCPUs (AMD EPYC, Intel Xeon).", "r²SCAN+rVV10 force constants in VASP, 4 runs (100 to 102 atoms): 833 to 1,119 s each on 16 vCPUs (AMD EPYC, Intel Xeon).", "r²SCAN+rVV10 elastic constants in VASP, 6 runs (100 to 102 atoms): 1,196 to 3,142 s each on 16 vCPUs (AMD EPYC, Intel Xeon).", "HSE06 levels in VASP, 4 runs (100 to 102 atoms): 261 to 314 s each on 16 vCPUs (AMD EPYC, Intel Xeon).", "r²SCAN optical spectrum in VASP, 4 runs (100 to 102 atoms): 803 to 1,522 s each on 16 vCPUs (AMD EPYC, Intel Xeon)."]}